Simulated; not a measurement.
{"fragment": "Ti(CH2)", "formula": "TiCH2", "face": "C54-TiSi₂(111)", "about": "Part of a network of reactions for the thermal atomic layer deposition of TiSi2 on itself. The slab was cut from the crystal at rev-vdW-DF2's lattice (a = 4.805, b = 8.267, c = 8.541 Å), and is 6.9 Å thick, with its lowest 42% of atoms held and Si outermost. In rev-vdW-DF2 it had the lowest surface energy of 26 endings of 9 low-index faces that aren't polar, each in its smallest cell, at chemical potentials midway between those of the film's equilibria with its two neighbouring solids. In rev-vdW-DF2's tests of this slab with Cl, CO and an adatom, a finer k-mesh than the energies' moved an energy of adsorption by up to 0.01 eV (1.1%), a wider cell (where the site was the same) by 0.006 eV (0.5%), and more held layers by 0.04 eV (3.5%), where the percentages are of those energies' mean size. The film is taken to be this form of the crystal, though it may grow in another, or be amorphous.", "method": "Plane-wave PAW DFT. rev-vdW-DF2 made the structures and vibrations, from starts that learned potentials proposed, and r²SCAN+rVV10, optB88-vdW and RPBE are single points on those structures. optB88-vdW is close kin to rev-vdW-DF2, so their agreement shows little, and RPBE has no dispersion, so it binds large fragments too weakly. A star marks what is adsorbed. Each fragment is alone in its cell on a clean face, where a film that grows is crowded and rough. Energies are electronic, with no zero-point energy unless they say so. The slab is Ti24Si48, with its lowest 30 atoms held, in a cell of 1.36 nm² by 22.5 Å, with a dipole correction. Its k-mesh is 2×2 shifted for structures and 3×3 for energies, which are extrapolated from a Gaussian smearing of 0.2 eV. Each energy had a search for lower electronic states. rev-vdW-DF2's also tested for a magnet, and the other methods have spin only where it found one. Free molecules and solids were relaxed in rev-vdW-DF2 too, in cells and meshes of their own, and each method has one cutoff for them and the slab. Atoms count as bonded within 1.22 times the sum of their covalent radii plus 0.1 Å, and hollows of different stacking aren't told apart. Wavenumbers are with the slab held still, so by the reduced mass the stretch of a bond to one of its atoms is too low, by up to about half where that atom is much the lighter.", "search": "The learned potential PET-MAD relaxed 40 starts, which were made by docking it at random sites. It then tried 16 changes to the lowest. Another learned potential relaxed 96 more starts. DFT relaxed 5 of the proposed structures.", "known_errors": ["Against 9 binding energies of H, O and small molecules on Ru, Rh and Ir, derived from measurements, the mean absolute error was 0.33 eV (29% of the mean size) in rev-vdW-DF2, 0.49 (43%) in r²SCAN+rVV10, 0.33 (29%) in optB88-vdW and 0.29 (25%) in RPBE. In rev-vdW-DF2, all of them were too strong. RPBE's error is mostly that of NH₃ and two alkanes, which it binds too weakly or not at all. In rev-vdW-DF2, 7 differences between them of over 0.2 eV (0.61 on average) were 25% off, and 100% had the right sign. So rev-vdW-DF2 missed our pass mark (0.2 eV and 25%, with differences under 50% off and 85% right in sign). Trends between faces are barely tested. No measured case had a halogen, a precursor or a large ligand, or was on Mo or a compound.", "In all 26 whole reactions that were checked against tabulated enthalpies (of metal halides, carbonyls and RuO₄), all four methods put the way from the gaseous precursor to the film too far uphill, by a mean 1.6 to 1.9 eV a molecule (47% to 57% of the mean size). Their spread doesn't show this error, and how it's shared among the steps is unknown.", "A random 75 early fragments were searched again, about three times as hard and from another seed. In rev-vdW-DF2 that found a state over 0.1 eV lower (3% of a mean formation energy) in 6 of them, by at most 0.8 eV. The larger ones among them had had about 50 to 65 starts on PET-MAD, where later ones have 112."], "formation_energy_eV": {"reaction": "Ti(solid) + CH4(g) → Ti(CH2)* + H2(g)", "rev-vdW-DF2": 0.4, "r²SCAN+rVV10": 0.36, "optB88-vdW": 0.42, "RPBE": 0.83, "range": "0.47 eV, 94% of their mean size (0.06 eV without RPBE)", "signs": "agree"}, "in_rev-vdW-DF2": {"bonded": "Ti to 4 Si and 2 Ti; C to 1 Si and 1 Ti", "bonds_to_the_slab_Å": {"Ti1–Ti(s)": [2.52, 3.04], "Ti1–Si(s)": [2.54, 2.61, 2.65, 3.06], "C2–Si(s)": [1.84], "C2–Ti(s)": [2.41]}, "own_bonds_Å": {"Ti1–C2": 2.21, "C2–H3": 1.11, "C2–H4": 1.12}, "bader_charge_e": -0.17, "bader_charges_e": {"Ti1": 1.06, "C2": -1.27, "H3": 0.04, "H4": -0.01}, "work_function_eV": {"clean": 4.68, "with_it": 4.34}, "d_band_centre_of_the_bonded_atoms_when_clean_eV": 1.08, "moment_of_the_cell_μB": 0.29, "largest_move_of_a_slab_atom_Å": 0.6, "wavenumbers_cm-1": "177 179 207 229 363 397 581 630 729 1276 2812 2893", "poses_and_their_eV_above_it_on_the_structures_mesh": [["Ti to 4 Si and 2 Ti; C to 1 Si and 1 Ti", 0.0], ["Ti to 4 Si and 2 Ti; C to 1 Si", 0.31], ["Ti to 4 Si and 1 Ti; C to 1 Si", 0.39], ["Ti to 4 Si and 2 Ti; C to 1 Si and 1 Ti", 0.47]], "structure_Å": "Ti1 0.00 0.00 0.52; C2 1.65 -1.31 1.19; H3 2.73 -1.22 1.42; H4 1.10 -1.10 2.14; Ti(s) -0.28 0.10 -1.98; Ti(s) 2.61 -0.64 -0.91; Si(s) -1.16 -2.13 -0.56; Si(s) 1.55 1.69 -0.58; Si(s) 1.16 -2.81 0.26; Si(s) -2.06 1.53 0.07"}, "run_times": ["a search for a fragment's poses with the learned potential PET-MAD (76 atoms): 214 s on 16 vCPUs (AMD EPYC).", "relaxations with a learned potential, and not DFT (76 atoms): 10 s on one shared H100.", "rev-vdW-DF2 relaxation of a slab, 6 runs (72 to 76 atoms): 25 to 319 s each on 16 vCPUs (AMD EPYC).", "rev-vdW-DF2 single point on a slab, with a search for lower electronic states, 3 runs (72 to 76 atoms): 15 to 302 s each on 16 vCPUs (AMD EPYC).", "r²SCAN+rVV10 single point on a slab, with a search for lower electronic states, 2 runs (72 to 76 atoms): 68 to 359 s each on 16 vCPUs (AMD EPYC).", "optB88-vdW single point on a slab, with a search for lower electronic states, 2 runs (72 to 76 atoms): 23 to 203 s each on 16 vCPUs (AMD EPYC).", "RPBE single point on a slab, with a search for lower electronic states, 2 runs (72 to 76 atoms): 31 to 249 s each on 16 vCPUs (AMD EPYC, Intel Xeon).", "rev-vdW-DF2 force constants of an adsorbate by finite differences in the DFT code (76 atoms): 858 s on 16 vCPUs (AMD EPYC)."]}